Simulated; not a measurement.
{"formula": "MoAl3", "space_group": "C2/m", "property": "lattice thermal conductivity", "of": {"temperature_K": 300}, "method": {"name": "the phonons' Boltzmann equation with three-phonon, four-phonon and isotope scattering but none by electrons, and wave-like tunnelling between branches, on forces from r²SCAN", "program": "Our DFT code, phono3py 4.13 and FourPhonon 1.3, with our own scripts for the force constants", "known_error": "In our test of r²SCAN near 300 K on 44 crystals that are bonded in three dimensions, it lay typically 13% above single crystals' measured values and 50% above polycrystals', and one in ten was off by a factor of 2. None of those was a metal or a magnet, or held hydrogen."}, "notes": ["The conductivity is a mean over directions, for the perfect lattice as it is at 0 K, whether or not that survives to this temperature.", "The force constants were fitted to the forces in 86 randomly displaced supercells, without the long-range forces of Born charges, which need a gap.", "In r²SCAN the crystal has no gap, or one of under 0.1 eV. Heat that electrons carry, which is most of a good metal's, is left out, and so is their scattering of phonons. In our test, InAs, InSb and black phosphorus, whose calculated gaps are under 0.1 eV, came within 13% of their measured conductivities. Cu, TiC and θ-TaN came within 15% of the lattice's part in published calculations that have that scattering, but W was 4 times as high. Al was about 2 to 3.5 times as high as published even without it. TiN, HfN, TaC and NbC, which were checked for their high values, were 4 to 9 times as high as published lattice parts.", "The strongest bonds set the cubic forces' share, which says little of a loosely held atom.", "The carriers' medians are weighted by the heat that each mode carries, and that of the free path needn't be the product of the other two. These medians follow whichever modes still carry the heat, so more scattering can raise them.", "Branches are counted from the lowest at each wavevector.", "The phonons' mesh has 390 wavevectors, and a listed mode's share of the heat is that of all its equivalent wavevectors together. The modes nearest Γ also stand for the longer waves that the mesh misses, so their shares, and those of the lowest frequencies, depend on the mesh.", "Tunnelling between branches is in the conductivity, and is left out of the shares of the heat and of the medians. Tunnelling isn't calculated again for any figure in grains, with one isotope or without four-phonon scattering.", "The grains' walls are taken to scatter every phonon.", "The heat capacity and the diffusivity too are the vibrations' alone.", "The supercells' electrons are smeared by 0.2 eV, which weakens any anomaly that comes from the Fermi surface.", "Wavevectors q are in the reciprocal axes of the conventional cell.", "The remaining notes are on the crystal's structure and ground state.", "A measured crystal that otherwise matches it is reported with a distortion to a lower symmetry, which the calculated one lacks."], "caution": "The crystal's structure or ground state is in some doubt; see the notes after the results.", "values": {"conductivity_W_per_m_K": 11, "conductivity_by_axis_W_per_m_K": {"a": 11, "b": 14, "c": 11}, "principal_conductivities_W_per_m_K": [9.5, 12, 14], "isotopically_pure_conductivity_W_per_m_K": 12, "conductivity_in_100_nm_grains_W_per_m_K": 7.7, "lattice_thermal_diffusivity_mm2_per_s": 4.8, "isochoric_heat_capacity_MJ_per_m3_K": 2.39, "heat_carriers": {"median_free_path_nm": 40, "median_speed_km_per_s": 4.1, "median_lifetime_ps": 8.3, "percent_of_heat_capacity_that_carries_half_the_heat": 1.3}, "frequency_below_which_heat_is_carried_cm-1": {"50%": 99, "90%": 239}, "percent_of_heat_by_frequency_cm-1": {"0 to 50": 15, "50 to 100": 35, "100 to 150": 23, "150 to 200": 13, "200 to 250": 5, "250 to 300": 5, "over 300": 3}, "percent_of_heat_by_branch": {"1": 22, "2": 18, "3": 26, "4": 4, "5": 5, "6": 3, "7 to 48": 22}, "modes_that_carry_the_most_heat": [{"branch": 3, "at": "q = (0, 1/13, 0)", "equivalent_wavevectors": 2, "frequency_cm-1": 50, "speed_km_per_s": 6.8, "lifetime_ps": 55, "percent_of_heat": 3.6}, {"branch": 3, "at": "q = (1/3, 0, 0)", "equivalent_wavevectors": 2, "frequency_cm-1": 53, "speed_km_per_s": 7.5, "lifetime_ps": 39, "percent_of_heat": 2.9}, {"branch": 3, "at": "q = (0, 0, 1/5)", "equivalent_wavevectors": 2, "frequency_cm-1": 62, "speed_km_per_s": 7.3, "lifetime_ps": 29, "percent_of_heat": 2.5}, {"branch": 3, "at": "q = (1/3, 0, −1/5)", "equivalent_wavevectors": 2, "frequency_cm-1": 70, "speed_km_per_s": 7.0, "lifetime_ps": 26, "percent_of_heat": 1.9}, {"branch": 3, "at": "q = (1/3, 1/13, 0)", "equivalent_wavevectors": 4, "frequency_cm-1": 78, "speed_km_per_s": 7.5, "lifetime_ps": 13, "percent_of_heat": 1.8}, {"branch": 3, "at": "q = (0, 1/13, 1/5)", "equivalent_wavevectors": 4, "frequency_cm-1": 84, "speed_km_per_s": 7.4, "lifetime_ps": 12, "percent_of_heat": 1.6}, {"branch": 3, "at": "q = (1/3, 1/13, −1/5)", "equivalent_wavevectors": 4, "frequency_cm-1": 94, "speed_km_per_s": 7.4, "lifetime_ps": 12, "percent_of_heat": 1.6}, {"branch": 1, "at": "q = (1/3, 1/13, 0)", "equivalent_wavevectors": 4, "frequency_cm-1": 40, "speed_km_per_s": 3.9, "lifetime_ps": 42, "percent_of_heat": 1.6}], "heat_capacity_weighted_anharmonic_linewidth_percent_of_frequency": 0.67, "cubic_forces_at_classical_thermal_displacements_percent_of_harmonic": 12, "four_phonon_percent_of_heat_carrying_phonons_scattering": 3, "tunnelling_percent_of_conductivity": 4}, "structure": {"cell": {"a": 16.374, "b": 3.585, "c": 8.345, "beta": 102.07}, "sites": [["Mo", "4i", 0.0734, 0, 0.1788], ["Mo", "4i", 0.3048, 0, 0.272], ["Al", "4i", 0.0655, 0, 0.6776], ["Al", "4i", 0.1875, 0, 0.9698], ["Al", "4i", 0.1889, 0, 0.4799], ["Al", "4i", 0.3124, 0, 0.7795], ["Al", "4i", 0.4343, 0, 0.5798], ["Al", "4i", 0.4401, 0, 0.0842]], "relaxed_in": "r²SCAN", "starting_structure": "a measured one from the Crystallography Open Database"}, "ground_state": {"method": "r²SCAN", "program": "our DFT code", "energy_above_hull_meV_per_atom": 0, "magnetic_order": "none"}, "notes_on_the_results": {"notes": ["The direction of the lowest principal value lies 37° from the normal to a and b.", "The conductivity would be 3% higher without four-phonon scattering, and unchanged in the relaxation-time approximation.", "Our own correction for the longest sound waves, which phono3py's mesh samples poorly, gives 13% of the conductivity.", "A separate calculation of its harmonic spectrum, by frozen waves, found no imaginary mode at its own wavevectors.", "The remaining notes are on the crystal's structure and ground state.", "The crystal's relaxation began in space group Cm with 16 atoms in the primitive cell, and ended within 0.03 Å of the higher symmetry of space group C2/m.", "An estimate puts this formula's other structure higher. It rests on a stored DFT result in VASP's r²SCAN, shifted by a fit to the scale of our DFT code's r²SCAN. Only the shift depends on a structure that a learned potential relaxed.", "The ground state's bands, in r²SCAN, touch or overlap only slightly, and that functional can close a real gap."]}, "run_times": {"this_property": ["Drawing of randomly displaced supercells: 2 s on 4 vCPUs (AMD EPYC).", "Our DFT code, r²SCAN single point, 90 runs: from 10 s (48 atoms, 21 k-points) to 40 s (80 atoms, 32 k-points) on 16 vCPUs, summing to 34 min.", "phono3py and FourPhonon, phonon Boltzmann transport with three-phonon scattering and randomly sampled four-phonon processes, after a fit of force constants to given forces (16 atoms, 390 three-phonon q-points): 5.0 min on 16 vCPUs (AMD EPYC).", "Together these used 10 vCPU-hours."]}}